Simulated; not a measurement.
{"material": "amorphous Sn₄₁Zn₃₉Ga₂₀ oxide", "nominal_atomic_percent": {"Ga": 7.97, "O": 60.16, "Sn": 16.33, "Zn": 15.54}, "how_its_cells_were_made": "The learned potential PET-MAD-S 1.6 cooled 6 melts of about 100 atoms (starting temperature 3300 to 3800 K) at 72 to 83 K/ps, with its pressure corrected to DFT's, to 45% of their starting temperature, and then to 300 K in a few ps. VASP, in r²SCAN+rVV10 without spin, then relaxed each glass's atoms and volume at 0 K. Springs kept the hot anions from pairing. So fast a quench leaves more disorder than a real glass has, and the composition may really crystallise or unmix.", "cell": "Number 4 of 5. One cell's values scatter about the glass's.", "atoms_in_the_cell": {"Ga": 8, "O": 59, "Sn": 16, "Zn": 15}, "structure": {"method": "A learned potential's quench, last relaxed in r²SCAN+rVV10 by our DFT code.", "cubic_cell_side_angstrom": 10.592, "positions_angstrom": {"Ga": [[5.29, 2.36, 8.3], [5.8, 9.58, 2.59], [0.48, 8.83, 4.4], [3.74, 7.77, 0.78], [0.54, 9.6, 7.46], [0.17, 2.02, 6.65], [1.57, 5.07, 4.41], [10.48, 5.66, 9.59]], "O": [[1.63, 5.35, 8.96], [0.0, 8.3, 6.09], [7.53, 5.47, 10.09], [2.27, 10.43, 7.32], [0.04, 1.52, 0.71], [7.97, 7.75, 7.58], [5.24, 4.07, 5.79], [10.29, 7.73, 3.08], [9.95, 10.26, 3.83], [10.06, 6.23, 7.9], [0.92, 2.25, 8.26], [6.55, 1.92, 7.09], [6.04, 6.7, 6.4], [7.53, 4.53, 7.81], [2.18, 10.48, 10.14], [5.39, 9.31, 7.58], [10.06, 0.3, 6.61], [2.95, 3.95, 3.79], [9.06, 2.54, 5.96], [10.18, 9.65, 9.12], [4.62, 5.6, 8.54], [1.6, 8.08, 8.25], [8.02, 7.82, 4.78], [5.65, 10.53, 0.96], [1.94, 7.98, 0.99], [7.4, 10.49, 3.15], [2.54, 4.88, 6.16], [2.53, 5.25, 1.13], [4.89, 6.23, 1.0], [4.67, 0.87, 9.24], [7.48, 5.2, 2.5], [1.48, 2.29, 5.39], [7.7, 2.18, 0.75], [6.91, 2.31, 4.4], [7.46, 10.48, 5.86], [4.12, 8.47, 9.75], [3.19, 7.42, 6.19], [7.0, 8.01, 2.29], [3.65, 2.64, 7.57], [4.07, 1.3, 4.94], [2.19, 9.37, 4.33], [7.54, 10.35, 9.25], [9.0, 9.51, 0.86], [2.7, 2.74, 10.23], [0.34, 4.76, 2.91], [10.18, 6.79, 0.39], [4.19, 8.66, 2.35], [8.16, 5.17, 5.14], [9.18, 2.59, 3.19], [5.33, 9.09, 4.59], [1.94, 1.52, 2.71], [8.87, 1.93, 8.9], [4.82, 6.21, 3.79], [2.15, 6.67, 3.55], [5.9, 3.24, 9.74], [6.78, 7.81, 9.97], [0.28, 5.78, 5.55], [5.24, 3.31, 1.96], [9.81, 4.1, 10.22]], "Sn": [[1.49, 6.36, 7.2], [7.93, 3.51, 9.7], [6.62, 8.65, 6.14], [3.64, 7.92, 4.21], [8.98, 0.7, 10.54], [4.07, 4.84, 2.39], [6.87, 6.47, 1.04], [6.51, 6.27, 8.42], [7.21, 3.57, 6.04], [8.61, 1.09, 4.49], [2.63, 1.25, 8.74], [3.43, 3.06, 5.6], [8.72, 8.99, 2.74], [0.95, 6.47, 1.84], [5.66, 9.71, 9.64], [9.17, 6.75, 6.16]], "Zn": [[7.13, 3.02, 2.5], [0.72, 2.93, 10.06], [3.43, 8.81, 7.7], [8.6, 8.56, 9.43], [3.28, 4.62, 9.75], [2.02, 0.77, 1.1], [5.44, 1.89, 0.59], [6.71, 6.26, 4.19], [0.35, 2.47, 2.5], [8.22, 0.67, 7.55], [2.32, 0.7, 4.38], [5.77, 0.87, 5.45], [4.35, 5.72, 6.52], [9.13, 4.58, 3.51], [1.11, 8.82, 10.08]]}}, "density": {"method": "The volume that VASP's r²SCAN+rVV10 gave after the learned potential's quench.", "known_error": "It was 4% from the measured density (root mean square) in 45 oxide glasses and dense films.", "g_per_cm3": 6.12}, "thermal_conductivity": {"method": "Calculated by the harmonic theory of Allen and Feldman, in r²SCAN+rVV10 without spin, by our plane-wave PAW DFT code. That relaxed the cell's atoms again at its volume, to 0.003 eV/Å, and found its force constants by perturbation theory, at 500 eV and Γ. They were interpolated to 4×4×4 wavevectors, with the long-ranged forces of the Born charges. A mode's diffusivity sums its couplings to the others by the heat flux, and we gave that sum's delta function a Gaussian's standard deviation of 1 meV, which is four spacings of the lower half of the modes. The modes have Bose–Einstein statistics, and the structure is frozen at every temperature. Anharmonicity, the long free paths of sound waves, any electrons' heat and a film's interfaces are left out.", "known_error": "It usually reads low, and it failed its check on films. For about 55 bulk oxide glasses at room temperature, it gave a median 0.8 of the measured value, and 0.65 to 1.1 for eight in ten. About a quarter of those were measured as diffusivities, which we multiplied by our own heat capacities. For 19 oxide and nitride films the median was 0.8 too, but that range was 0.5 to 1.6, and it predicted the changes between one laboratory's films no better than assuming none. In–Zn and In–Ga–Zn oxides read 0.45 to 0.75, and no oxide of Hf or Zr could be checked. Other temperatures are nearly unchecked, and the cold values can be much lower still, as Si₃N₄'s was at 100 K.", "at_300_k_w_per_m_k": 0.814, "along_x_y_and_z_at_300_k_w_per_m_k": [0.871, 0.77, 0.801], "by_temperature_w_per_m_k": {"100 K": 0.438, "150 K": 0.588, "200 K": 0.692, "250 K": 0.764, "300 K": 0.814, "400 K": 0.875, "500 K": 0.908, "600 K": 0.928}}, "dielectric_response": {"method": "Perturbation theory in r²SCAN+rVV10 by our DFT code, on a shifted 2×2×2 mesh, with the ions' part from the harmonic modes at Γ. One soft mode can dominate that part in a cell.", "known_error": "These weren't themselves checked against measurements. In 356 oxide cells both constants were a median 2% above those of a method in VASP, whose static constant erred by about 25% against measured oxides. That one was 1.6 to 1.8 times too high for five of nine films with much La or Zr, and only 0.4 to 0.6 of the four highest measured constants, those of Nb₂O₅, SrTa₂O₆, LaLuO₃ and a bismuth borate.", "electronic_dielectric_constant": 4.17, "static_dielectric_constant": 14.3, "mean_born_charges_e": {"Ga": 2.93, "O": -2.06, "Sn": 4.07, "Zn": 2.19}}, "notes_on_the_results": {"remarks": ["One melt gave no relaxation. The relaxation stalled."]}, "run_times": ["r²SCAN+rVV10 relaxation, perturbation theory with a field and Allen–Feldman sums in our DFT code (98 atoms): 559 s on 16 vCPUs (AMD EPYC)."]}